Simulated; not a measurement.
{"step": "Mo(NH2)(PF3)4* → Mo(PF3)4* + NH2*", "face": "β-Mo₂N(001)", "about": "Part of a network of reactions for the thermal atomic layer deposition of Mo2N on itself. The slab was cut from the crystal at rev-vdW-DF2's lattice (a = 4.244, c = 7.987 Å), and is 10.3 Å thick, with its lowest 67% of atoms held and Mo and N outermost. In rev-vdW-DF2 it had the lowest surface energy of 12 endings with the film's own formula, of 8 low-index faces that aren't polar, each in its smallest cell. In rev-vdW-DF2's tests of this slab with Cl, CO and an adatom, a finer k-mesh than the energies' moved an energy of adsorption by up to 0.03 eV (1.3%), a wider cell (where the site was the same) by 0.01 eV (0.4%), and more held layers by 0.01 eV (0.6%), where the percentages are of those energies' mean size. In rev-vdW-DF2 3.5% of the bulk crystal's phonon modes are imaginary, down to 125i cm⁻¹, so it may distort, though this slab didn't. By that functional's static energies this ending would take up more N wherever the film is stable, so a lone fragment here binds to a face that would probably be partly covered. Vibrations are taken on a rigid slab, so by the reduced mass the stretch of a bond to one of its N, other than H's, can be a quarter or more too low. The film is taken to be this form of the crystal, though it may grow in another, or be amorphous.", "method": "Plane-wave PAW DFT in our DFT code. rev-vdW-DF2 made the structures and vibrations, from starts that learned potentials proposed, and r²SCAN+rVV10, optB88-vdW and RPBE are single points on those structures. optB88-vdW is close kin to rev-vdW-DF2, so their agreement shows little, and RPBE has no dispersion, so it binds large fragments too weakly. A star marks what is adsorbed. Each fragment is alone in its cell on a clean face, where a film that grows is crowded and rough. Energies are electronic, with no zero-point energy unless they say so. The slab is Mo108N54, with its lowest 108 atoms held, in a cell of 1.62 nm² by 30 Å, with a dipole correction. Its k-mesh is 2×2 shifted for structures and 2×2 shifted for energies, which are extrapolated from a Gaussian smearing of 0.2 eV. Each energy had a search for lower electronic states. rev-vdW-DF2's also tested for a magnet, and the other methods have spin only where it found one. Wavenumbers are with the slab held still, so by the reduced mass the stretch of a bond to one of its atoms is too low, by up to about half where that atom is much the lighter. Reactants and products are each at their lowest found, and apart, from runs that aren't among those timed here. Atoms count as bonded within 1.22 times the sum of their covalent radii plus 0.1 Å, and hollows of different stacking aren't told apart.", "search": "The learned potential PET-MAD began 18 scans and 40 guesses with the bonds half made, and refined the lowest, which it also tried at 24 other places. Another learned potential climbed from 32 copies of the lowest tops. DFT tried 4 of the lowest paths, and a lower one may exist. Moves between sites and conformers are taken to be faster than the step. One calculator jumped between all these structures, which is the likely cause of any warning on its trajectory's energy.", "known_errors": ["Against 15 barriers of small molecules on Ru, Rh, Ir and NiAl, derived from measurements (three are those of functionals that match molecular beams, one of them RPBE), the mean absolute error was 0.41 eV (46% of the mean size) in rev-vdW-DF2, 0.50 (55%) in r²SCAN+rVV10, 0.35 (39%) in optB88-vdW and 0.16 (18%) in RPBE. On average rev-vdW-DF2 put the 7 from the gas 0.56 eV (77%) too low, the 5 splittings on the surface 0.29 eV (31%) too low and the 3 recombinations 0.28 eV (22%) too high. In rev-vdW-DF2, 29 differences between them of over 0.2 eV (0.87 on average) were 58% off, and 86% had the right sign. So rev-vdW-DF2 missed our pass mark (0.2 eV and 25%, with differences under 50% off and 85% right in sign). RPBE met it. Trends between faces are barely tested. No measured case had a halogen, a precursor or a large ligand, or was on Mo or a silicide.", "In all 26 whole reactions that were checked against tabulated enthalpies (of metal halides, carbonyls and RuO₄), all four methods put the way from the gaseous precursor to the film too far uphill, by a mean 1.6 to 1.9 eV a molecule (47% to 57% of the mean size). Their spread doesn't show this error, and how it's shared among the steps is unknown.", "A random 162 steps were searched again on PET-MAD alone, about three times as hard and from another seed. In rev-vdW-DF2 its top was over 0.1 eV lower (about 14% of a typical barrier) in 24, and that much higher in 11. Only 10 of the lower ones were converged saddles that lead to the products, and those were at most 0.5 eV lower.", "As a test of the program alone, VASP made r²SCAN+rVV10 single points on the same structures for 1099 steps of smaller fragments without spin. Its barriers differed from our DFT code's by a mean 0.004 eV (0.6% of their mean size), and by at most 0.03."], "outcome": "On the lowest proposed path DFT couldn't converge this step's saddle, so the barrier is only an estimate, which may be too high or too low. The top is no stationary point: DFT relaxed it with its reacting coordinates held where PET-MAD's path was highest, and with springs on any other bond within the adsorbate that was about to part. Its distances from the slab were held too, as a first relaxation slid away from that point or was otherwise unsound. ", "reaction_energy_eV": {"rev-vdW-DF2": -0.11, "r²SCAN+rVV10": -0.02, "optB88-vdW": -0.1, "RPBE": -0.53, "range": "0.51 eV, 268% of their mean size (0.09 eV without RPBE)", "signs": "too near zero to tell"}, "in_rev-vdW-DF2": {"apart": {"Mo(NH2)(PF3)4*": "Mo to 4 Mo and 1 N; P to 1 Mo (×2); F to 1 Mo (×3); P to 2 Mo; N to 1 Mo", "Mo(PF3)4*": "Mo to 4 Mo; P to 1 Mo (×4)", "NH2*": "N to 2 Mo"}, "at_the_top": {"bonds_to_the_slab_Å": {"Mo1–N(s)": [2.11], "Mo1–Mo(s)": [2.81, 2.91, 3.03, 3.32], "F4–Mo(s)": [2.27], "F9–Mo(s)": [2.31], "F14–Mo(s)": [2.23], "P15–Mo(s)": [2.26, 2.96], "N18–Mo(s)": [2.12]}, "own_bonds_Å": {"Mo1–P3": 2.29, "F2–P3": 1.66, "P3–F4": 1.72, "P3–F5": 1.59, "Mo1–P7": 2.27, "F6–P7": 1.61, "P7–F8": 1.58, "P7–F9": 1.7, "Mo1–P11": 2.33, "F10–P11": 1.57, "P11–F12": 1.59, "P11–F13": 1.59, "Mo1–P15": 3.01, "F14–P15": 1.77, "P15–F16": 1.59, "P15–F17": 1.62}, "bader_charge_e": -1.63, "bader_charges_e": {"Mo1": 0.66, "F2": -0.81, "P3": 1.79, "F4": -0.79, "F5": -0.79, "F6": -0.81, "P7": 1.95, "F8": -0.78, "F9": -0.8, "F10": -0.79, "P11": 2.22, "F12": -0.8, "F13": -0.79, "F14": -0.76, "P15": 1.73, "F16": -0.8, "F17": -0.81, "N18": -1.18}, "work_function_eV": {"clean": 4.16, "with_it": 4.89}, "d_band_centre_of_the_bonded_atoms_when_clean_eV": -0.32, "largest_move_of_a_slab_atom_Å": 0.28, "structure_Å": "Mo1 0.00 0.00 1.80; F2 -3.36 -1.36 2.18; P3 -1.71 -1.43 2.33; F4 -1.79 -3.09 1.89; F5 -1.83 -1.88 3.85; F6 3.13 -1.35 2.40; P7 1.53 -1.54 2.47; F8 1.51 -2.08 3.96; F9 1.70 -3.14 1.91; F10 0.00 0.00 5.25; P11 -0.33 0.82 3.95; F12 -1.82 1.23 4.34; F13 0.32 2.20 4.39; F14 4.11 2.39 1.89; P15 2.49 1.69 1.90; F16 2.79 1.21 3.39; F17 1.91 3.15 2.32; N18 -0.96 2.75 1.59; H19 -1.85 2.40 1.93; H20 -0.50 3.32 2.31; Mo(s) 0.04 -1.72 -0.42; Mo(s) -0.09 2.54 -0.33; N(s) -0.03 0.39 -0.27; Mo(s) -2.19 0.37 -0.26; Mo(s) 2.17 0.59 -0.05; Mo(s) -2.10 -3.78 -0.24; Mo(s) 2.16 -3.78 -0.26; Mo(s) 4.24 2.53 -0.33"}}, "notes": ["Whatever has over nine atoms other than H is in a wider cell than the rest. Each energy is taken against its own cell's clean slab."], "run_times": ["a search for a fragment's poses with the learned potential PET-MAD (182 atoms): 3,117 s on 16 vCPUs (AMD EPYC).", "a search for a step's saddles with the learned potential PET-MAD (182 atoms): 3,755 s on 16 vCPUs (Intel Xeon).", "rev-vdW-DF2 search for a saddle and its ends in our DFT code, with the learned potential PET-MAD choosing the steps, 3 runs (182 atoms): 2,580 to 36,586 s each on 16 vCPUs (Intel Xeon).", "rev-vdW-DF2 relaxation of a slab in our DFT code (162 atoms): 446 s on 16 vCPUs (Intel Xeon).", "rev-vdW-DF2 single point on a slab in our DFT code, with a search for lower electronic states, 3 runs (162 to 182 atoms): 199 to 993 s each on 16 vCPUs (AMD EPYC, Intel Xeon).", "r²SCAN+rVV10 single point on a slab in our DFT code, with a search for lower electronic states, 2 runs (162 to 182 atoms): 355 to 519 s each on 16 vCPUs (AMD EPYC, Intel Xeon).", "optB88-vdW single point on a slab in our DFT code, with a search for lower electronic states, 2 runs (162 to 182 atoms): 121 to 149 s each on 16 vCPUs (AMD EPYC, Intel Xeon).", "RPBE single point on a slab in our DFT code, with a search for lower electronic states, 2 runs (162 to 182 atoms): 101 to 104 s each on 16 vCPUs (AMD EPYC, Intel Xeon).", "searches for saddles and their ends with a learned potential, and not DFT (182 atoms): 29 s on one shared H100.", "rev-vdW-DF2 relaxation of a held top in our DFT code, with the learned potential PET-MAD choosing the steps, 2 runs (182 atoms): 830 to 1,038 s each on 16 vCPUs (Intel Xeon).", "rev-vdW-DF2 force constants of an adsorbate by finite differences in our DFT code, 4 runs (182 atoms): 1,351 to 3,622 s each on 16 vCPUs (AMD EPYC, Intel Xeon)."]}